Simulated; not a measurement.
{"formula": "Rb2K3TlBr6", "space_group": "C2/m", "property": "effective masses", "method": {"name": "r²SCAN+rVV10 without spin–orbit coupling or phonons, as the bare bands' conductivity masses, averaged over each edge's carriers at 300 K", "program": "The DFT code and BoltzTraP2 26.3.1"}, "notes": ["A carrier's mass is the harmonic mean over directions.", "The distance to the next band is the least at one k-point, among the states within 0.1 eV of the edge.", "Spin–orbit coupling on its heavy atoms can change the masses markedly.", "Coordinates of k are in the reciprocal axes of the conventional cell.", "The remaining notes are on the crystal's structure and ground state.", "Without spin–orbit coupling, the gap in r²SCAN+rVV10 of a halide of Tl or Pb is typically about 10% too narrow.", "With spin–orbit coupling a gap in r²SCAN+rVV10 is usually too narrow, so it needn't be nearer the real one than the gap without."], "caution": "Some of these results are doubtful; see the notes after them.", "values": {"electron_mass_mₑ": 0.79, "electron_masses_by_direction_mₑ": {"along b": 0.4, "at 2° from c": 0.86, "at 2° from the normal to the bc plane": 7.8}, "electron_density_of_states_mass_mₑ": 1.1, "effective_density_of_conduction_states_at_300_K_per_cm3": 3e+19, "conduction_bottom_at": "zone-boundary point k = (0, 0, 0.5)", "distance_to_the_next_conduction_band_eV": 0.34, "hole_mass_mₑ": 3.4, "hole_masses_by_direction_mₑ": {"at 14° from c": 1.9, "at 14° from the normal to the bc plane": 4.6, "along b": 6.9}, "hole_density_of_states_mass_mₑ": 3.7, "effective_density_of_valence_states_at_300_K_per_cm3": 1.8e+20, "valence_top_at": "zone-boundary point k = (1, 0, −0.5)", "distance_to_the_next_valence_band_eV": 0.65}, "structure": {"cell": {"a": 20.533, "b": 4.693, "c": 9.43, "beta": 103.7}, "sites": [["Rb", "4i", 0.3344, 0, 0.1692], ["K", "2a", 0, 0, 0], ["K", "4i", 0.3334, 0, 0.6663], ["Tl", "2c", 0, 0, 0.5], ["Br", "4i", 0.1639, 0, 0.0902], ["Br", "4i", 0.1675, 0, 0.574], ["Br", "4i", 0.4966, 0, 0.7517]], "relaxed_in": "r²SCAN+rVV10", "starting_structure": "a calculated one from the Alexandria database"}, "ground_state": {"method": "r²SCAN+rVV10", "program": "dft", "energy_above_hull_meV_per_atom": 9, "magnetic_order": "none"}, "notes_on_the_results": {"on_the_method": {"known_error": "We have no test on bands as narrow as its holes', whose masses depend strongly on the functional, and whose real carriers often hop as small polarons."}}, "run_times": {"this_property": ["r²SCAN+rVV10 single point with band energies, 5 runs (12 atoms, 24 k-points): from 5 s (bands at 40 k-points) to 38 s (bands at 320 k-points) on 16 vCPUs, summing to 1.8 min.", "BoltzTraP2, band interpolation and Boltzmann transport (12 atoms, 3 bands, 490 irreducible k-points): 4 s on 4 vCPUs (AMD EPYC).", "Together these used 29 vCPU-minutes."]}}